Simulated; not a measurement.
{"formula": "Lu2Nb2O7", "space_group": "Fd-3m", "property": "Bader charges", "method": {"name": "r²SCAN, with Bader's analysis of the density", "program": "our DFT code", "known_error": "In our tests on over 100 crystals, our DFT code's and VASP's mean charges of an element differed by 0.01 e in the median, and by about 0.3 e at most, in perchlorates, where our DFT code's match a calculation with all the electrons."}, "notes": ["Sites are numbered by element in the order of the structure's list, and are given only where an element's atoms differ by 0.05 e or more.", "A Bader charge is not an oxidation state: in a salt it's usually smaller, and in an alloy it also counts how the atoms share the space.", "Our own script averages the atoms' charges, and gives any maximum of the density on a bond between two like atoms of a non-metal or metalloid to those atoms.", "Electrons between the atoms, as in an electride, count as an atom's unless the density has a maximum there.", "The remaining notes are on the crystal's structure and ground state.", "Without a U, r²SCAN can turn an insulating oxide or halide with moments into a metal.", "r²SCAN can give a metal moments that are too large, or that the real one lacks, and can choose the wrong order."], "caution": "The crystal's structure or ground state is in some doubt; see the notes after the results.", "values": {"mean_charges_e": {"Lu": 2.25, "Nb": 2.51, "O": -1.36}, "charges_of_unlike_sites_e": {"O1": -1.44, "O2": -1.35}, "mean_basin_volumes_Å3": {"Lu": 11.6, "Nb": 10.9, "O": 12.6}}, "structure": {"origin_choice": 2, "cell": {"a": 10.206}, "sites": [["Lu", "16c", 0, 0, 0], ["Nb", "16d", 0.5, 0.5, 0.5], ["O", "8a", 0.125, 0.125, 0.125], ["O", "48f", 0.4039, 0.125, 0.125]], "relaxed_in": "r²SCAN", "starting_structure": "a calculated one from the Materials Project"}, "ground_state": {"method": "r²SCAN", "program": "our DFT code", "energy_above_hull_meV_per_atom": 89, "magnetic_order": "antiferromagnetic"}, "notes_on_the_results": {"notes": ["The remaining notes are on the crystal's structure and ground state.", "In its magnetic order, a distortion strains the crystal by up to 0.4% and shifts atoms by up to 0.01 Å, which is averaged out in the structure that is given."]}, "run_times": {"this_property": ["Our DFT code, r²SCAN single point with Bader charges (22 atoms, 7×7×7 k-mesh, spin-polarised): 87 s on 16 vCPUs (AMD EPYC)."]}}